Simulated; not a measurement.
{"formula": "Ga2MoO6", "space_group": "P4_2/mnm", "property": "Raman spectrum", "method": {"name": "harmonic modes at Γ, from force constants, Born charges and Raman tensors by perturbation theory in r²SCAN, with Placzek's formula for a powder's areas at 532 nm and 300 K, off resonance", "program": "The DFT code, with our own scripts for the modes, their symmetries and their areas", "known_error": "In our tests on 40 insulators, half of 110 measured Raman lines were met within 1.4%, and nine in ten within 7%; the line of largest area was the one that is measured strongest in 8 of 10 crystals (whose spectra we took from memory), and no efficiency was set against a measured one."}, "notes": ["Strongest means of largest area. Widths aren't calculated, and a narrow line may stand taller.", "Only a few kinds of bond are examined in naming a mode's motion, so it may also stretch others."], "caution": "Some of these results are doubtful; see the notes after them.", "structure": {"cell": {"a": 4.58, "c": 8.853}, "sites": [["Ga", "4e", 0, 0, 0.3364], ["Mo", "2a", 0, 0, 0], ["O", "4f", 0.2986, 0.2986, 0], ["O", "8j", 0.3041, 0.3041, 0.3393]], "relaxed_in": "r²SCAN", "starting_structure": "a calculated one from the Alexandria database"}, "values": {"lines_allowed_by_symmetry": 16, "strongest_line_cm-1": 832, "strongest_line_percent_of_area": 35, "strongest_line_efficiency_1e-9_per_cm_per_sr": 1000, "total_efficiency_1e-9_per_cm_per_sr": 2900, "lines": [{"frequency_cm-1": 144, "symmetry": "Eg", "area_percent_of_strongest": "<1", "kinetic_energy_and_motion": "Ga 95%"}, {"frequency_cm-1": 144, "symmetry": "B1g", "area_percent_of_strongest": 9, "kinetic_energy_and_motion": "O 100%"}, {"frequency_cm-1": 178, "symmetry": "Eg", "area_percent_of_strongest": 24, "kinetic_energy_and_motion": "Ga 84%, O 16%"}, {"frequency_cm-1": 290, "symmetry": "A1g", "area_percent_of_strongest": 12, "kinetic_energy_and_motion": "Ga 99%"}, {"frequency_cm-1": 301, "symmetry": "B2g", "area_percent_of_strongest": 5, "kinetic_energy_and_motion": "Ga 88%"}, {"frequency_cm-1": 314, "symmetry": "Eg", "area_percent_of_strongest": 12, "kinetic_energy_and_motion": "O 90%"}, {"frequency_cm-1": 389, "symmetry": "Eg", "area_percent_of_strongest": 4, "kinetic_energy_and_motion": "O 93%; stretches Ga–O"}, {"frequency_cm-1": 418, "symmetry": "B1g", "area_percent_of_strongest": 14, "kinetic_energy_and_motion": "O 100%"}, {"frequency_cm-1": 504, "symmetry": "Eg", "area_percent_of_strongest": 5, "kinetic_energy_and_motion": "O 96%; stretches Ga–O"}, {"frequency_cm-1": 515, "symmetry": "A1g", "area_percent_of_strongest": 38, "kinetic_energy_and_motion": "O 99%; stretches Ga–O"}, {"frequency_cm-1": 593, "symmetry": "B2g", "area_percent_of_strongest": "<1", "kinetic_energy_and_motion": "O 93%; stretches Ga–O"}, {"frequency_cm-1": 609, "symmetry": "Eg", "area_percent_of_strongest": 9, "kinetic_energy_and_motion": "O 99%; stretches Mo–O and Ga–O"}, {"frequency_cm-1": 648, "symmetry": "A1g", "area_percent_of_strongest": 54, "kinetic_energy_and_motion": "O 100%; stretches Mo–O and Ga–O"}, {"frequency_cm-1": 661, "symmetry": "B2g", "area_percent_of_strongest": "<1", "kinetic_energy_and_motion": "O 96%; stretches Mo–O and Ga–O"}, {"frequency_cm-1": 832, "symmetry": "A1g", "area_percent_of_strongest": 100, "kinetic_energy_and_motion": "O 100%; stretches Mo–O and Ga–O"}, {"frequency_cm-1": 842, "symmetry": "B2g", "area_percent_of_strongest": "<1", "kinetic_energy_and_motion": "O 99%; stretches Mo–O and Ga–O"}], "optical_modes_by_where_symmetry_allows_them": {"Raman": "4A1g + 2B1g + 4B2g + 6Eg", "infrared": "4A2u + 8Eu", "neither Raman nor infrared": "A1u + 2A2g + 5B1u + B2u"}, "mean_electronic_permittivity": 5.99}, "ground_state": {"method": "r²SCAN", "program": "dft", "energy_above_hull_meV_per_atom": 72, "magnetic_order": "none"}, "notes_on_the_results": {"notes": ["In the vibration at 832 cm⁻¹, with the largest move of an atom taken as 0.1 Å, the first-order changes of length include +0.08 to +0.10 Å for Mo–O (1.91 to 1.93 Å long, and changing most at 1.93) and −0.07 to +0.01 Å for Ga–O (1.95 to 2.01 Å long, and changing most at 1.95).", "For the three strongest lines, the sites with at least 15% of the kinetic energy are: O2 (55%) and O1 (45%) in the A1g line at 832 cm⁻¹; O1 (52%) and O2 (48%) in the A1g line at 648 cm⁻¹; O2 (96%) in the A1g line at 515 cm⁻¹. An element's sites are numbered in the structure's order.", "With a least direct gap of only 1.01 eV in r²SCAN, the Raman strengths are rough, and in our test a gap of 1.2 eV gave ZnO the wrong strongest line. They grow fast as a gap narrows, so any error in the gap shows in them, and a laser of 2.33 eV that is near the real gap, or above it, gives other strengths, by resonance.", "In its harmonic spectrum, by frozen waves, a mode at Γ or on the zone's boundary is too soft, beside the calculation's noise, to be sure of its frequency or that it's real.", "The remaining notes are on the crystal's structure and ground state.", "At its size, the gap in r²SCAN is typically 20 to 40% too narrow, by our tests, and can be under half the real one."]}, "run_times": {"this_property": ["r²SCAN DFPT Γ-point phonons, permittivity and Born charges with their ground state (18 atoms, 128 k-points, further k-points of its own for the field's response): 6 s on one H100 GPU.", "r²SCAN DFPT Γ-point phonons with their ground state (18 atoms, 486 k-points): 2.9 min on 16 vCPUs (Intel Xeon).", "r²SCAN DFPT Raman tensors and χ⁽²⁾ with their ground state (18 atoms, 75 k-points, 256-point k-mesh for the density and further k-points of its own for the field's response): 2.0 min on 16 vCPUs (AMD EPYC).", "Together these used 79 vCPU-minutes and 6 s of an H100."]}}